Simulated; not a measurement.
{"formula": "Y6SeS5", "space_group": "C2/m", "property": "electric field gradients and quadrupole couplings", "method": {"name": "r²SCAN", "program": "dft", "known_error": "In our tests on 74 crystals, 83 quadrupole couplings of various elements lay typically 10% from the measured ones, and within 25% four times in five, though small ones can be far off."}, "notes": ["The gradients are for atoms at rest. Vzz is the tensor's principal value of largest size. A coupling is the size of eQVzz/h, for the isotope's tabulated quadrupole moment Q (Stone, IAEA, INDC(NDS)-0833, 2021). A site's number counts its element's sites in the structure's order."], "caution": "Some of these results are doubtful; see the notes after them.", "values": {"sites": {"Y1": {"Vzz_1e21_V_per_m2": -0.44, "asymmetry": 0.85}, "Y2": {"Vzz_1e21_V_per_m2": -0.26, "asymmetry": 0.9}, "Se": {"Vzz_1e21_V_per_m2": -0.6, "asymmetry": 0.02}, "S1": {"Vzz_1e21_V_per_m2": -0.96, "asymmetry": 0.58, "Vzz_axis": "towards a neighbouring Y", "isotope": "33S", "quadrupole_coupling_size_MHz": 1.61, "highest_NQR_line_MHz": 0.851}, "S2": {"Vzz_1e21_V_per_m2": 0.28, "asymmetry": 0.07, "Vzz_axis": "at 61° to its shortest bond (to Y)", "isotope": "33S", "quadrupole_coupling_size_MHz": 0.474, "highest_NQR_line_MHz": 0.237}, "S3": {"Vzz_1e21_V_per_m2": 0.49, "asymmetry": 0.31, "Vzz_axis": "towards a neighbouring Y", "isotope": "33S", "quadrupole_coupling_size_MHz": 0.82, "highest_NQR_line_MHz": 0.416}}}, "structure": {"cell": {"a": 6.819, "b": 11.818, "c": 6.824, "beta": 109.45}, "sites": [["Y", "4i", 0.2537, 0, 0.7367], ["Y", "8j", 0.2405, 0.3288, 0.7339], ["Se", "2a", 0, 0, 0], ["S", "2d", 0, 0.5, 0.5], ["S", "4g", 0, 0.3328, 0], ["S", "4h", 0, 0.1628, 0.5]], "relaxed_in": "r²SCAN", "starting_structure": "a calculated one from the Alexandria database"}, "ground_state": {"method": "r²SCAN", "program": "dft", "energy_above_hull_meV_per_atom": 8, "magnetic_order": "none"}, "notes_on_the_results": {"notes": ["At S2, a coarser mesh of k-points changes the gradient by 7%.", "At S3, a coarser mesh of k-points changes the gradient by 8%.", "By Löwdin's projections, S1's p orbital along the axis of Vzz holds 1.57 electrons, and the two across it 1.56 each on average; S2's p orbital along the axis of Vzz holds 1.58 electrons, and the two across it 1.60 each on average; S3's p orbital along the axis of Vzz holds 1.56 electrons, and the two across it 1.56 each on average. These counts move charge from anions to cations, so they compare only between sites with like neighbours, and to about 0.03 electron. In our tests an imbalance of under 0.2 electron followed the gradient poorly.", "At Y1, Y2 and Se, a coarser mesh of k-points may change the gradient by up to a quarter, or by 0.04 × 10²¹ V/m² where it is small.", "Where the asymmetry is near 1, Vzz's sign and axis say little."]}, "run_times": {"this_property": ["r²SCAN single point with electric field gradients, 2 runs (12 atoms): 13 s (360 k-points) and 20 s (768 k-points) on 16 vCPUs (AMD EPYC).", "r²SCAN single point (12 atoms, 360 k-points): 18 s on 16 vCPUs (AMD EPYC).", "Together these used 14 vCPU-minutes."]}}